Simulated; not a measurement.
{"material": "Pd on ZnSe(001)", "family": "semiconductors under one contact", "design": {"semiconductor": "ZnSe", "face": "(001)", "contact": "Pd"}, "name": "Pd on ZnSe(001)", "semiconductor": "ZnSe", "semiconductor_face": "(001)", "contact": "Pd", "contact_structure": "fcc", "contact_space_group": "Fm-3m", "spin": "none, so any magnetic order is left out", "terminating_element": null, "segregated_element": null, "method": "Periodic cells of alternating semiconductor and contact, each with two interfaces and its own orientation of the contact, which takes the strain. The learned potential PET-MAD chose each cell's endings and arrangement. Our DFT code then relaxed all but the semiconductor's middle in r²SCAN (PAW, 480 eV). A barrier joins r²SCAN's Fermi level to the bulk's HSE06 band edges through the electrostatic potential in that middle, with spin–orbit coupling in the valence edge. It and the interface energy are means of the cell's two interfaces. The interface energy is against the bulk semiconductor and the strained contact, whose strain energy is the learned potential's, at the chemical potentials given, which are in the middle of any range that is left free, and against the pure element for any added atoms. That with no reservoir has each cell at the potentials that favour it least, of those that the two crystals allow. A relaxation has settled once its forces are under 0.12 eV/Å and the next step promises under 0.03 eV, or once they are under 0.35 eV/Å and two steps have gained under 0.03 eV.", "check_against_measurements": {"summary": "The calculated electron barriers were compared with 84 published values, for cleanly laid metals and a few silicides on 16 semiconductors, and their difference between two semiconductors under one contact was 0.42 eV off (root mean square), or 0.38 eV without two partly finished cases. Diamond, SiC, GaN and ZnO were then set aside, as their barriers had been 0.6 to 1.2 eV off in separate checks of changing the contact, and on the other eleven it was 0.30 eV off, against 0.58 eV for predicting none, with barriers that were 0.16 eV too low on average, and nearly 0.4 eV on ZnS, ZnTe and CdTe. The difference between two contacts on one III–V crystal was worse than predicting none, and so was that between two nitrides or other such compounds on Si or Ge. On Ge, counting a later comparison, six of the seven contacts that were calculated under 0.35 eV measure 0.49 to 0.60. The ordered alloys, InAs, GaSb, AlSb, AlP, BP, BAs, BeTe, CdSe, the polar faces of CdS, compound contacts on any of these but Si and Ge, hole barriers, interface energies and the effect of changing the face are unchecked.", "properties": {"electron barrier": {"bar": "missed, with an error in a change of 0.42 eV, against a bar of 0.40 and 1.50 for predicting no change, once two partly finished cases are counted", "least_change_taken_as_resolved": "0.45 eV"}}, "failed": {"a barrier's change between two contacts on one III–V crystal": "an error in a change of 0.22 eV, against a bar of 0.40 and 0.17 for predicting no change", "a barrier's change between two nitrides or other such compounds on Si or Ge": "an error in a change of 0.36 eV, against a bar of 0.40 and 0.26 for predicting no change"}}, "notes": ["every interface is clean and at 0 K; the search lets the outer 3 to 4 Å of each crystal mix, which for a reactive metal can take up most or all of the contact, as that may be only 11 Å thick", "the search is short and can miss the lowest arrangement, and the barriers have no image lowering or band bending", "the k-mesh is shifted to leave out the zone's centre, so states at a band's very edge aren't sampled; a negative barrier means that the Fermi level lies in the band, and its size is rough", "VASP supplied the band edges' small steps from the k-mesh to the true extrema, and the spin–orbit shift"], "caution": "Some of these results are doubtful; see the notes after them.", "electron_barrier_eV": 1.2, "hole_barrier_eV": 1.09, "hse06_band_gap_eV": 2.29, "interface_energy_J_per_m2": 0.61, "interface_energy_with_no_reservoir_J_per_m2": 0.93, "values_are": "means over the cells", "cells_without_a_result": 0, "barrier_standard_error_eV": 0.12, "barrier_standard_error_is": "from the difference between a cell's two interfaces", "chemical_potentials_against_the_elements_eV": {"Zn": -0.85, "Se": -0.85, "Pd": 0.0}, "cells": [{"contact_face": "(110)", "contact_strains_percent": [2.5, -3.3], "area_angstrom2": 64.2, "formula": "Pd55Se32Zn36", "electron_barrier_eV": 1.04, "hole_barrier_eV": 1.25, "interface_energy_J_per_m2": 0.47, "rough_electron_barriers_at_the_semiconductors_upper_and_lower_faces_from_the_field_in_its_middle_eV": [0.92, 1.15], "k_mesh": [4, 4, 1], "largest_force_eV_per_angstrom": 0.035, "relaxation_settled": true, "thickest_mixed_layer_angstrom": 2.6, "contact_atoms": 55, "contact_atoms_over_3.6_angstrom_from_the_semiconductors": 22, "structure_from_the_learned_potential": {"lattice_angstrom": [[8.015, 0.0, 0.0], [0.0, 8.015, 0.0], [-0.928, -3.026, 36.069]], "species": ["Pd", "Pd", "Pd", "Pd", "Pd", "Pd", "Pd", "Zn", "Pd", "Pd", "Pd", "Pd", "Zn", "Zn", "Pd", "Pd", "Pd", "Pd", "Pd", "Zn", "Pd", "Se", "Se", "Se", "Se", "Zn", "Zn", "Zn", "Zn", "Se", "Se", "Se", "Se", "Zn", "Zn", "Zn", "Zn", "Se", "Se", "Se", "Se", "Zn", "Zn", "Zn", "Zn", "Se", "Se", "Se", "Se", "Zn", "Zn", "Zn", "Zn", "Se", "Se", "Se", "Se", "Zn", "Zn", "Zn", "Zn", "Se", "Se", "Se", "Se", "Zn", "Zn", "Zn", "Zn", "Se", "Se", "Se", "Se", "Zn", "Zn", "Zn", "Zn", "Se", "Se", "Se", "Se", "Pd", "Pd", "Pd", "Zn", "Zn", "Zn", "Pd", "Pd", "Pd", "Pd", "Pd", "Zn", "Pd", "Pd", "Pd", "Pd", "Pd", "Pd", "Pd", "Pd", "Pd", "Pd", "Pd", "Pd", "Pd", "Pd", "Pd", "Pd", "Pd", "Pd", "Pd", "Pd", "Pd", "Pd", "Pd", "Pd", "Pd", "Pd", "Pd", "Pd", "Pd", "Pd"], "cartesian_positions_angstrom": [[0.942, 6.006, -13.594], [4.958, 6.007, -13.561], [4.967, 0.68, -13.528], [4.97, 3.321, -13.532], [0.927, 0.676, -13.486], [0.922, 3.325, -13.484], [2.98, 2.003, -12.193], [6.965, 2.001, -12.141], [6.932, 7.392, -12.165], [2.975, 4.693, -12.152], [6.93, 4.621, -12.156], [2.975, 7.328, -12.129], [0.74, 6.015, -11.109], [5.064, 6.018, -10.972], [4.946, 0.618, -10.748], [0.973, 0.556, -10.739], [0.988, 3.463, -10.742], [4.925, 3.409, -10.737], [2.745, 5.988, -9.752], [2.958, 1.99, -9.697], [7.078, 2.025, -9.523], [6.02, 4.154, -8.595], [6.026, 7.911, -8.593], [2.057, 8.007, -8.46], [2.049, 3.98, -8.451], [7.995, 3.982, -7.113], [-0.008, 0.012, -7.114], [4.153, 0.024, -7.064], [4.154, 3.993, -7.063], [4.01, 6.015, -5.669], [4.016, 2.007, -5.65], [-0.006, 6.006, -5.694], [-0.006, 1.998, -5.674], [6.011, 2.004, -4.25], [6.011, 6.011, -4.25], [2.004, 2.004, -4.25], [2.004, 6.011, -4.25], [6.011, 4.007, -2.834], [6.011, 8.014, -2.834], [2.004, 4.007, -2.834], [2.004, 8.014, -2.834], [0.0, 8.014, -1.417], [0.0, 4.007, -1.417], [4.007, 8.014, -1.417], [4.007, 4.007, -1.417], [0.0, 2.004, 0.0], [0.0, 6.011, 0.0], [4.007, 2.004, 0.0], [4.007, 6.011, 0.0], [2.004, 6.011, 1.417], [2.004, 2.004, 1.417], [6.011, 6.011, 1.417], [6.011, 2.004, 1.417], [2.004, 8.014, 2.834], [2.004, 4.007, 2.834], [6.011, 8.014, 2.834], [6.011, 4.007, 2.834], [4.007, 4.007, 4.25], [4.007, 8.014, 4.25], [0.0, 4.007, 4.25], [0.0, 0.0, 4.25], [4.006, 6.008, 5.668], [4.006, 2.007, 5.676], [-0.002, 6.005, 5.665], [-0.005, 2.008, 5.671], [2.001, 6.006, 7.075], [6.011, 5.99, 7.077], [1.997, 2.012, 7.083], [6.012, 2.014, 7.092], [6.023, 7.999, 8.48], [1.986, -0.004, 8.484], [1.999, 4.014, 8.525], [6.009, 4.011, 8.549], [4.013, 7.988, 9.85], [8.004, 0.004, 9.911], [0.005, 4.042, 9.949], [3.997, 3.999, 9.951], [4.009, 1.925, 11.318], [0.005, 1.992, 11.329], [3.943, 6.048, 11.362], [0.037, 6.058, 11.421], [5.958, 6.758, 12.712], [6.013, 1.79, 12.757], [2.003, 1.662, 12.78], [2.102, 7.017, 12.956], [6.032, 4.294, 13.223], [2.025, 4.19, 13.221], [0.114, 5.724, 14.072], [4.046, 0.287, 14.149], [3.952, 5.615, 14.21], [0.004, 2.916, 14.237], [4.027, 2.945, 14.267], [7.948, 0.315, 14.339], [6.039, 6.97, 15.545], [2.001, 7.013, 15.575], [2.008, 1.622, 15.599], [6.029, 1.612, 15.61], [6.04, 4.302, 15.688], [1.996, 4.312, 15.693], [0.01, 5.658, 16.967], [4.024, 0.3, 16.967], [0.011, 0.302, 16.986], [4.022, 5.654, 16.996], [0.014, 2.969, 17.018], [4.014, 2.97, 17.027], [2.009, 4.321, 18.419], [6.028, 4.317, 18.413], [2.009, 6.986, 18.37], [6.03, 6.987, 18.362], [2.014, 1.634, 18.377], [6.024, 1.637, 18.382], [0.007, 5.657, 19.777], [4.024, 5.658, 19.763], [0.008, 0.305, 19.782], [4.023, 0.302, 19.748], [0.016, 2.976, 19.75], [4.013, 2.978, 19.757], [6.029, 6.988, 21.18], [2.01, 6.989, 21.137], [6.019, 1.642, 21.129], [2.018, 1.638, 21.141], [6.021, 4.32, 21.138], [2.017, 4.324, 21.159]]}, "structure_relaxed_in_r2scan": {"lattice_angstrom": [[8.015, 0.0, 0.0], [0.0, 8.015, 0.0], [-0.944, -3.034, 36.082]], "species": ["Pd", "Pd", "Pd", "Pd", "Pd", "Pd", "Pd", "Zn", "Pd", "Pd", "Pd", "Pd", "Zn", "Zn", "Pd", "Pd", "Pd", "Pd", "Pd", "Zn", "Pd", "Se", "Se", "Se", "Se", "Zn", "Zn", "Zn", "Zn", "Se", "Se", "Se", "Se", "Zn", "Zn", "Zn", "Zn", "Se", "Se", "Se", "Se", "Zn", "Zn", "Zn", "Zn", "Se", "Se", "Se", "Se", "Zn", "Zn", "Zn", "Zn", "Se", "Se", "Se", "Se", "Zn", "Zn", "Zn", "Zn", "Se", "Se", "Se", "Se", "Zn", "Zn", "Zn", "Zn", "Se", "Se", "Se", "Se", "Zn", "Zn", "Zn", "Zn", "Se", "Se", "Se", "Se", "Pd", "Pd", "Pd", "Zn", "Zn", "Zn", "Pd", "Pd", "Pd", "Pd", "Pd", "Zn", "Pd", "Pd", "Pd", "Pd", "Pd", "Pd", "Pd", "Pd", "Pd", "Pd", "Pd", "Pd", "Pd", "Pd", "Pd", "Pd", "Pd", "Pd", "Pd", "Pd", "Pd", "Pd", "Pd", "Pd", "Pd", "Pd", "Pd", "Pd", "Pd", "Pd"], "cartesian_positions_angstrom": [[0.948, 6.01, -13.588], [4.985, 6.012, -13.58], [4.978, 0.69, -13.534], [4.981, 3.319, -13.532], [0.942, 0.686, -13.482], [0.939, 3.325, -13.482], [2.979, 2.005, -12.179], [6.976, 2.001, -12.152], [6.934, 7.392, -12.169], [2.989, 4.698, -12.18], [6.93, 4.625, -12.162], [2.986, 7.323, -12.167], [0.737, 6.012, -11.102], [5.052, 6.012, -11.001], [4.933, 0.607, -10.743], [1.001, 0.531, -10.738], [1.007, 3.482, -10.74], [4.922, 3.404, -10.732], [2.774, 5.993, -9.757], [2.965, 1.994, -9.674], [7.091, 2.014, -9.537], [6.007, 4.176, -8.593], [6.011, 7.876, -8.594], [2.031, 8.01, -8.446], [2.026, 3.984, -8.441], [7.967, 3.98, -7.117], [-0.038, 0.018, -7.117], [4.151, 0.018, -7.071], [4.151, 4.0, -7.071], [4.009, 6.015, -5.66], [4.016, 2.008, -5.652], [-0.008, 6.007, -5.687], [-0.008, 2.0, -5.665], [6.011, 2.004, -4.25], [6.011, 6.011, -4.25], [2.004, 2.004, -4.25], [2.004, 6.011, -4.25], [6.011, 4.007, -2.834], [6.011, 8.014, -2.834], [2.004, 4.007, -2.834], [2.004, 8.014, -2.834], [0.0, 8.014, -1.417], [0.0, 4.007, -1.417], [4.007, 8.014, -1.417], [4.007, 4.007, -1.417], [0.0, 2.004, 0.0], [0.0, 6.011, 0.0], [4.007, 2.004, 0.0], [4.007, 6.011, 0.0], [2.004, 6.011, 1.417], [2.004, 2.004, 1.417], [6.011, 6.011, 1.417], [6.011, 2.004, 1.417], [2.004, 8.014, 2.834], [2.004, 4.007, 2.834], [6.011, 8.014, 2.834], [6.011, 4.007, 2.834], [4.007, 4.007, 4.25], [4.007, 8.014, 4.25], [0.0, 4.007, 4.25], [0.0, 0.0, 4.25], [4.008, 6.006, 5.673], [4.007, 2.007, 5.677], [0.002, 6.003, 5.666], [-0.001, 2.008, 5.669], [2.001, 6.0, 7.085], [6.015, 5.985, 7.082], [1.998, 2.012, 7.088], [6.015, 2.017, 7.094], [6.032, 8.001, 8.475], [1.985, -0.004, 8.484], [2.0, 4.007, 8.527], [6.014, 4.007, 8.551], [4.021, 7.958, 9.842], [8.006, 0.004, 9.923], [0.009, 4.039, 9.972], [3.998, 3.977, 9.963], [4.009, 1.898, 11.305], [0.016, 1.994, 11.349], [3.902, 6.027, 11.344], [0.051, 6.057, 11.414], [5.936, 6.781, 12.666], [6.002, 1.835, 12.754], [2.026, 1.7, 12.801], [2.117, 7.051, 12.974], [6.022, 4.336, 13.213], [2.036, 4.214, 13.212], [0.121, 5.733, 14.025], [4.066, 0.297, 14.119], [3.952, 5.627, 14.226], [-0.003, 2.906, 14.217], [4.03, 2.961, 14.275], [7.958, 0.31, 14.381], [6.04, 6.969, 15.52], [2.005, 7.018, 15.57], [2.017, 1.62, 15.598], [6.017, 1.615, 15.61], [6.048, 4.304, 15.673], [1.988, 4.306, 15.68], [0.011, 5.661, 16.933], [4.03, 0.296, 16.967], [0.007, 0.304, 16.989], [4.027, 5.652, 16.988], [0.014, 2.964, 17.007], [4.016, 2.972, 17.037], [2.005, 4.322, 18.411], [6.036, 4.314, 18.411], [2.002, 6.979, 18.376], [6.039, 6.981, 18.361], [2.01, 1.634, 18.39], [6.026, 1.641, 18.4], [-0.008, 5.656, 19.766], [4.027, 5.655, 19.753], [-0.006, 0.306, 19.784], [4.019, 0.304, 19.749], [0.022, 2.974, 19.752], [4.004, 2.975, 19.761], [6.027, 6.986, 21.185], [2.006, 6.987, 21.141], [6.019, 1.641, 21.145], [2.011, 1.636, 21.156], [6.026, 4.32, 21.145], [2.006, 4.33, 21.161]]}}, {"contact_face": "(100)", "contact_strains_percent": [2.5, 2.5], "area_angstrom2": 64.2, "formula": "Pd56Se32Zn33", "electron_barrier_eV": 1.2, "hole_barrier_eV": 1.09, "interface_energy_J_per_m2": 0.56, "rough_electron_barriers_at_the_semiconductors_upper_and_lower_faces_from_the_field_in_its_middle_eV": [0.75, 1.64], "k_mesh": [4, 4, 1], "largest_force_eV_per_angstrom": 0.031, "relaxation_settled": true, "thickest_mixed_layer_angstrom": 0.4, "contact_atoms": 56, "contact_atoms_over_3.6_angstrom_from_the_semiconductors": 28, "structure_from_the_learned_potential": {"lattice_angstrom": [[8.015, 0.0, 0.0], [0.0, 8.015, 0.0], [-0.016, -2.009, 35.895]], "species": ["Pd", "Pd", "Pd", "Pd", "Pd", "Pd", "Pd", "Pd", "Zn", "Zn", "Pd", "Pd", "Pd", "Pd", "Pd", "Pd", "Se", "Se", "Se", "Se", "Zn", "Zn", "Zn", "Se", "Se", "Se", "Se", "Zn", "Zn", "Zn", "Zn", "Se", "Se", "Se", "Se", "Zn", "Zn", "Zn", "Zn", "Se", "Se", "Se", "Se", "Zn", "Zn", "Zn", "Zn", "Se", "Se", "Se", "Se", "Zn", "Zn", "Zn", "Zn", "Se", "Se", "Se", "Se", "Zn", "Zn", "Zn", "Zn", "Se", "Se", "Se", "Se", "Zn", "Zn", "Zn", "Zn", "Se", "Se", "Se", "Se", "Pd", "Pd", "Zn", "Zn", "Zn", "Zn", "Pd", "Pd", "Pd", "Pd", "Pd", "Pd", "Pd", "Pd", "Pd", "Pd", "Pd", "Pd", "Pd", "Pd", "Pd", "Pd", "Pd", "Pd", "Pd", "Pd", "Pd", "Pd", "Pd", "Pd", "Pd", "Pd", "Pd", "Pd", "Pd", "Pd", "Pd", "Pd", "Pd", "Pd", "Pd", "Pd", "Pd", "Pd", "Pd", "Pd"], "cartesian_positions_angstrom": [[2.012, 4.02, -14.707], [2.012, 8.007, -14.707], [6.02, 4.011, -14.65], [6.02, 8.015, -14.65], [7.981, 2.006, -14.615], [4.057, 2.005, -14.615], [7.98, 6.013, -14.591], [4.058, 6.013, -14.59], [2.011, 2.008, -13.081], [2.01, 6.015, -13.031], [3.918, 0.01, -12.697], [3.918, 3.999, -12.697], [6.018, 2.003, -12.668], [0.11, 0.01, -12.697], [0.11, 3.997, -12.697], [6.017, 6.008, -12.638], [3.941, 6.013, -11.245], [0.074, 6.012, -11.246], [3.893, 2.005, -11.196], [0.124, 2.005, -11.194], [6.015, 2.003, -9.837], [6.013, 6.011, -9.791], [2.005, 2.005, -9.357], [2.004, 4.203, -8.566], [2.006, 7.823, -8.564], [6.014, 0.009, -8.466], [6.013, 3.998, -8.466], [0.098, -0.004, -7.09], [3.916, -0.003, -7.089], [3.914, 4.012, -7.091], [0.097, 4.01, -7.09], [4.012, 6.01, -5.652], [4.006, 2.004, -5.665], [-0.006, 6.01, -5.653], [0.0, 2.003, -5.665], [6.011, 2.004, -4.25], [6.011, 6.011, -4.25], [2.004, 2.004, -4.25], [2.004, 6.011, -4.25], [6.011, 4.007, -2.834], [6.011, 8.014, -2.834], [2.004, 4.007, -2.834], [2.004, 8.014, -2.834], [0.0, 8.014, -1.417], [0.0, 4.007, -1.417], [4.007, 8.014, -1.417], [4.007, 4.007, -1.417], [0.0, 2.004, 0.0], [0.0, 6.011, 0.0], [4.007, 2.004, 0.0], [4.007, 6.011, 0.0], [2.004, 6.011, 1.417], [2.004, 2.004, 1.417], [6.011, 6.011, 1.417], [6.011, 2.004, 1.417], [2.004, 8.014, 2.834], [2.004, 4.007, 2.834], [6.011, 8.014, 2.834], [6.011, 4.007, 2.834], [4.007, 4.007, 4.25], [4.007, 8.014, 4.25], [0.0, 4.007, 4.25], [0.0, 0.0, 4.25], [4.072, 6.01, 5.681], [4.074, 2.003, 5.68], [-0.067, 6.011, 5.681], [-0.07, 2.003, 5.68], [2.003, 2.007, 6.895], [2.003, 6.014, 6.903], [6.01, 6.01, 7.234], [6.01, 2.003, 7.236], [1.997, 0.005, 8.381], [1.996, 4.005, 8.381], [6.005, 4.007, 8.653], [6.005, 8.013, 8.653], [2.001, 6.011, 9.984], [1.999, 2.004, 9.99], [8.032, 4.008, 10.149], [3.975, 4.007, 10.15], [0.018, 0.002, 10.149], [3.975, -0.0, 10.15], [6.005, 0.001, 11.789], [6.005, 4.01, 11.79], [7.942, 6.012, 11.819], [4.071, 2.003, 11.822], [4.069, 6.011, 11.822], [7.94, 2.005, 11.821], [1.999, 4.01, 11.836], [1.999, -0.001, 11.835], [1.997, 2.004, 13.7], [1.997, 6.012, 13.702], [8.0, 4.008, 13.728], [8.0, 0.0, 13.727], [4.008, 0.0, 13.729], [4.008, 4.008, 13.729], [6.005, 6.012, 13.733], [6.005, 2.004, 13.733], [3.987, 2.002, 15.602], [1.996, -0.0, 15.603], [3.988, 6.011, 15.603], [1.996, 4.006, 15.602], [8.02, 2.002, 15.603], [6.004, -0.0, 15.606], [8.019, 6.011, 15.603], [6.004, 4.007, 15.604], [1.996, 2.001, 17.491], [8.009, -0.001, 17.472], [1.996, 6.01, 17.491], [8.007, 4.006, 17.466], [6.004, 2.002, 17.473], [3.998, -0.001, 17.471], [6.004, 6.009, 17.473], [4.0, 4.006, 17.465], [7.995, 2.009, 19.354], [6.003, -0.002, 19.347], [7.995, 6.003, 19.354], [6.003, 4.005, 19.351], [4.013, 2.008, 19.354], [1.997, -0.002, 19.355], [4.013, 6.003, 19.354], [1.997, 4.005, 19.347]]}, "structure_relaxed_in_r2scan": {"lattice_angstrom": [[8.015, 0.0, 0.0], [0.0, 8.015, 0.0], [-0.013, -2.005, 35.879]], "species": ["Pd", "Pd", "Pd", "Pd", "Pd", "Pd", "Pd", "Pd", "Zn", "Zn", "Pd", "Pd", "Pd", "Pd", "Pd", "Pd", "Se", "Se", "Se", "Se", "Zn", "Zn", "Zn", "Se", "Se", "Se", "Se", "Zn", "Zn", "Zn", "Zn", "Se", "Se", "Se", "Se", "Zn", "Zn", "Zn", "Zn", "Se", "Se", "Se", "Se", "Zn", "Zn", "Zn", "Zn", "Se", "Se", "Se", "Se", "Zn", "Zn", "Zn", "Zn", "Se", "Se", "Se", "Se", "Zn", "Zn", "Zn", "Zn", "Se", "Se", "Se", "Se", "Zn", "Zn", "Zn", "Zn", "Se", "Se", "Se", "Se", "Pd", "Pd", "Zn", "Zn", "Zn", "Zn", "Pd", "Pd", "Pd", "Pd", "Pd", "Pd", "Pd", "Pd", "Pd", "Pd", "Pd", "Pd", "Pd", "Pd", "Pd", "Pd", "Pd", "Pd", "Pd", "Pd", "Pd", "Pd", "Pd", "Pd", "Pd", "Pd", "Pd", "Pd", "Pd", "Pd", "Pd", "Pd", "Pd", "Pd", "Pd", "Pd", "Pd", "Pd", "Pd", "Pd"], "cartesian_positions_angstrom": [[2.012, 4.018, -14.701], [2.012, 8.006, -14.701], [6.019, 4.01, -14.64], [6.019, 8.013, -14.64], [7.992, 2.004, -14.613], [4.046, 2.004, -14.613], [7.995, 6.012, -14.593], [4.044, 6.011, -14.594], [2.012, 2.005, -13.078], [2.012, 6.012, -13.023], [3.944, 0.0, -12.698], [3.944, 4.007, -12.698], [6.019, 2.004, -12.697], [0.08, 0.0, -12.698], [0.08, 4.008, -12.698], [6.019, 6.011, -12.672], [3.928, 6.011, -11.222], [0.095, 6.011, -11.221], [3.906, 2.003, -11.187], [0.115, 2.003, -11.187], [6.017, 2.003, -9.831], [6.018, 6.01, -9.828], [2.009, 2.005, -9.359], [2.007, 4.201, -8.55], [2.008, 7.823, -8.552], [6.015, -0.0, -8.458], [6.014, 4.007, -8.458], [0.094, -0.004, -7.086], [3.921, -0.004, -7.086], [3.92, 4.012, -7.085], [0.093, 4.011, -7.085], [4.012, 6.012, -5.649], [4.006, 2.004, -5.663], [-0.004, 6.011, -5.649], [0.002, 2.003, -5.662], [6.011, 2.004, -4.25], [6.011, 6.011, -4.25], [2.004, 2.004, -4.25], [2.004, 6.011, -4.25], [6.011, 4.007, -2.834], [6.011, 8.014, -2.834], [2.004, 4.007, -2.834], [2.004, 8.014, -2.834], [0.0, 8.014, -1.417], [0.0, 4.007, -1.417], [4.007, 8.014, -1.417], [4.007, 4.007, -1.417], [0.0, 2.004, 0.0], [0.0, 6.011, 0.0], [4.007, 2.004, 0.0], [4.007, 6.011, 0.0], [2.004, 6.011, 1.417], [2.004, 2.004, 1.417], [6.011, 6.011, 1.417], [6.011, 2.004, 1.417], [2.004, 8.014, 2.834], [2.004, 4.007, 2.834], [6.011, 8.014, 2.834], [6.011, 4.007, 2.834], [4.007, 4.007, 4.25], [4.007, 8.014, 4.25], [0.0, 4.007, 4.25], [0.0, 0.0, 4.25], [4.075, 6.011, 5.677], [4.076, 2.003, 5.676], [-0.068, 6.011, 5.678], [-0.07, 2.003, 5.676], [2.003, 2.006, 6.903], [2.003, 6.011, 6.91], [6.01, 6.01, 7.244], [6.01, 2.004, 7.245], [2.0, 0.003, 8.368], [2.0, 4.006, 8.366], [6.008, 4.007, 8.654], [6.008, 8.014, 8.656], [2.001, 6.012, 9.983], [2.001, 2.004, 9.987], [8.042, 4.008, 10.161], [3.972, 4.008, 10.161], [0.029, 0.001, 10.161], [3.971, 0.0, 10.161], [6.007, -0.0, 11.781], [6.007, 4.008, 11.784], [7.932, 6.012, 11.835], [4.083, 2.003, 11.836], [4.082, 6.012, 11.836], [7.931, 2.004, 11.836], [2.0, 4.008, 11.853], [2.0, -0.0, 11.852], [1.999, 2.005, 13.704], [1.999, 6.01, 13.705], [7.993, 4.008, 13.737], [7.992, -0.0, 13.737], [4.021, -0.0, 13.737], [4.02, 4.008, 13.737], [6.007, 6.01, 13.75], [6.007, 2.004, 13.751], [3.988, 2.003, 15.607], [1.999, -0.0, 15.6], [3.988, 6.011, 15.608], [1.999, 4.007, 15.599], [8.024, 2.003, 15.607], [6.006, -0.0, 15.626], [8.024, 6.011, 15.608], [6.006, 4.007, 15.624], [1.999, 2.0, 17.482], [8.017, -0.001, 17.463], [1.999, 6.013, 17.482], [8.013, 4.006, 17.457], [6.006, 2.001, 17.464], [3.996, -0.001, 17.463], [6.006, 6.012, 17.464], [4.0, 4.006, 17.456], [7.996, 2.01, 19.345], [6.006, -0.001, 19.327], [7.996, 6.002, 19.344], [6.006, 4.006, 19.334], [4.017, 2.01, 19.344], [1.999, -0.001, 19.342], [4.016, 6.002, 19.344], [1.999, 4.007, 19.329]]}}, {"contact_face": "(110)", "contact_strains_percent": [2.5, -3.3], "area_angstrom2": 64.2, "formula": "Pd55Se28Zn34", "electron_barrier_eV": 1.06, "hole_barrier_eV": 1.23, "interface_energy_J_per_m2": 0.72, "rough_electron_barriers_at_the_semiconductors_upper_and_lower_faces_from_the_field_in_its_middle_eV": [0.94, 1.18], "depth_of_the_deepest_atom_whose_bonding_differs_from_the_bulks_angstrom": 4.1, "k_mesh": [6, 2, 1], "largest_force_eV_per_angstrom": 0.043, "relaxation_settled": true, "thickest_mixed_layer_angstrom": 1.7, "contact_atoms": 55, "contact_atoms_over_3.6_angstrom_from_the_semiconductors": 30, "structure_from_the_learned_potential": {"lattice_angstrom": [[4.007, 4.007, 0.0], [-8.015, 8.015, 0.0], [-5.736, 1.767, 34.057]], "species": ["Pd", "Pd", "Pd", "Pd", "Pd", "Pd", "Pd", "Pd", "Pd", "Pd", "Pd", "Pd", "Zn", "Pd", "Pd", "Pd", "Pd", "Pd", "Zn", "Zn", "Zn", "Zn", "Pd", "Se", "Se", "Se", "Se", "Zn", "Zn", "Zn", "Zn", "Se", "Se", "Se", "Se", "Zn", "Zn", "Zn", "Zn", "Se", "Se", "Se", "Se", "Zn", "Zn", "Zn", "Zn", "Se", "Se", "Se", "Se", "Zn", "Zn", "Zn", "Zn", "Se", "Se", "Se", "Se", "Zn", "Zn", "Zn", "Zn", "Se", "Se", "Se", "Se", "Zn", "Zn", "Zn", "Zn", "Se", "Se", "Se", "Se", "Pd", "Zn", "Zn", "Zn", "Zn", "Zn", "Pd", "Pd", "Pd", "Pd", "Pd", "Pd", "Pd", "Pd", "Pd", "Pd", "Pd", "Pd", "Pd", "Pd", "Pd", "Pd", "Pd", "Pd", "Pd", "Pd", "Pd", "Pd", "Pd", "Pd", "Pd", "Pd", "Pd", "Pd", "Pd", "Pd", "Pd", "Pd", "Pd", "Pd", "Pd", "Pd"], "cartesian_positions_angstrom": [[-1.947, 3.899, -14.237], [0.761, 1.216, -14.191], [2.773, 3.216, -14.158], [0.058, 5.913, -14.175], [-4.577, 6.546, -14.147], [-2.576, 8.551, -14.123], [-4.895, 8.906, -12.774], [0.409, 3.562, -12.817], [-6.908, 6.877, -12.773], [-1.604, 1.564, -12.802], [-2.265, 6.21, -12.709], [-4.27, 4.216, -12.701], [-1.947, 3.88, -11.679], [0.753, 1.228, -11.403], [2.798, 3.301, -11.235], [0.032, 5.855, -11.367], [-4.559, 6.553, -11.308], [-2.582, 8.573, -11.151], [-4.959, 9.002, -10.264], [0.42, 3.518, -10.298], [-6.899, 6.871, -10.225], [-2.239, 6.101, -10.107], [-1.602, 1.987, -10.026], [-2.011, 8.068, -8.644], [-2.023, 4.037, -8.614], [2.055, 4.008, -8.499], [-5.99, 8.014, -8.306], [-0.023, 7.993, -7.181], [-3.875, 7.932, -7.066], [-0.025, 4.062, -7.128], [3.992, 4.04, -6.96], [-0.016, 2.07, -5.661], [-0.005, 6.034, -5.693], [-3.991, 5.948, -5.67], [-4.002, 9.985, -5.666], [-6.011, 6.011, -4.25], [2.004, 2.004, -4.25], [-2.004, 2.004, -4.25], [-2.004, 6.011, -4.25], [-6.011, 8.014, -2.834], [2.004, 4.007, -2.834], [-2.004, 4.007, -2.834], [-2.004, 8.014, -2.834], [0.0, 8.014, -1.417], [-4.007, 8.014, -1.417], [4.007, 4.007, -1.417], [0.0, 4.007, -1.417], [-4.007, 6.011, 0.0], [-4.007, 10.018, 0.0], [0.0, 2.004, 0.0], [0.0, 6.011, 0.0], [-2.004, 2.004, 1.417], [-2.004, 6.011, 1.417], [-2.004, 10.018, 1.417], [2.004, 2.004, 1.417], [-2.004, 4.007, 2.834], [-2.004, 8.014, 2.834], [-6.011, 8.014, 2.834], [2.004, 4.007, 2.834], [4.007, 4.007, 4.25], [0.0, 4.007, 4.25], [0.0, 8.014, 4.25], [-4.007, 8.014, 4.25], [0.082, 1.992, 5.687], [0.035, 6.002, 5.666], [-4.037, 6.018, 5.666], [-4.096, 10.03, 5.686], [-2.0, 6.01, 7.01], [-1.92, 2.039, 7.019], [-6.094, 5.982, 7.01], [2.0, 2.002, 7.252], [-1.996, 8.01, 8.424], [-2.019, 4.016, 8.437], [1.977, 4.127, 8.632], [-5.995, 7.888, 8.628], [-5.982, 10.008, 10.038], [-3.996, 12.005, 10.209], [-0.596, 4.645, 10.321], [-3.359, 7.337, 10.333], [-5.256, 5.276, 10.401], [-2.712, 2.691, 10.405], [-5.634, 7.626, 11.359], [1.674, 4.356, 11.373], [-0.328, 2.323, 11.459], [-3.632, 9.661, 11.46], [-2.991, 5.035, 11.475], [-0.969, 6.947, 11.481], [-7.99, 7.995, 12.859], [-5.988, 9.996, 12.866], [-3.318, 7.34, 12.929], [-0.646, 4.642, 12.927], [-5.325, 5.326, 12.934], [-2.643, 2.651, 12.937], [-5.665, 7.673, 14.276], [-0.301, 2.306, 14.292], [1.702, 4.309, 14.273], [-3.662, 9.677, 14.29], [-2.984, 4.992, 14.326], [-0.976, 6.988, 14.326], [-5.326, 5.332, 15.702], [-2.638, 2.637, 15.706], [-7.996, 7.999, 15.681], [-3.325, 7.331, 15.704], [-0.633, 4.643, 15.704], [-5.994, 10.001, 15.682], [-0.972, 6.985, 17.099], [1.698, 4.315, 17.094], [-3.662, 9.674, 17.069], [-2.975, 4.98, 17.103], [-0.308, 2.311, 17.097], [-5.666, 7.671, 17.089], [-0.631, 4.639, 18.495], [-6.007, 10.006, 18.489], [-3.322, 7.321, 18.48], [-2.631, 2.638, 18.497], [-8.001, 8.006, 18.494], [-5.319, 5.328, 18.473]]}, "structure_relaxed_in_r2scan": {"lattice_angstrom": [[4.007, 4.007, 0.0], [-8.015, 8.015, 0.0], [-5.736, 1.777, 34.07]], "species": ["Pd", "Pd", "Pd", "Pd", "Pd", "Pd", "Pd", "Pd", "Pd", "Pd", "Pd", "Pd", "Zn", "Pd", "Pd", "Pd", "Pd", "Pd", "Zn", "Zn", "Zn", "Zn", "Pd", "Se", "Se", "Se", "Se", "Zn", "Zn", "Zn", "Zn", "Se", "Se", "Se", "Se", "Zn", "Zn", "Zn", "Zn", "Se", "Se", "Se", "Se", "Zn", "Zn", "Zn", "Zn", "Se", "Se", "Se", "Se", "Zn", "Zn", "Zn", "Zn", "Se", "Se", "Se", "Se", "Zn", "Zn", "Zn", "Zn", "Se", "Se", "Se", "Se", "Zn", "Zn", "Zn", "Zn", "Se", "Se", "Se", "Se", "Pd", "Zn", "Zn", "Zn", "Zn", "Zn", "Pd", "Pd", "Pd", "Pd", "Pd", "Pd", "Pd", "Pd", "Pd", "Pd", "Pd", "Pd", "Pd", "Pd", "Pd", "Pd", "Pd", "Pd", "Pd", "Pd", "Pd", "Pd", "Pd", "Pd", "Pd", "Pd", "Pd", "Pd", "Pd", "Pd", "Pd", "Pd", "Pd", "Pd", "Pd", "Pd"], "cartesian_positions_angstrom": [[-1.944, 3.894, -14.237], [0.764, 1.198, -14.196], [2.776, 3.203, -14.16], [0.059, 5.905, -14.166], [-4.57, 6.537, -14.145], [-2.572, 8.532, -14.112], [-4.899, 8.893, -12.773], [0.416, 3.547, -12.836], [-6.904, 6.864, -12.782], [-1.606, 1.556, -12.808], [-2.26, 6.208, -12.706], [-4.27, 4.209, -12.7], [-1.936, 3.878, -11.664], [0.735, 1.232, -11.42], [2.807, 3.288, -11.248], [0.055, 5.856, -11.364], [-4.541, 6.522, -11.303], [-2.581, 8.571, -11.15], [-4.97, 8.984, -10.276], [0.426, 3.522, -10.321], [-6.887, 6.891, -10.246], [-2.211, 6.116, -10.092], [-1.574, 1.977, -10.002], [-2.014, 8.1, -8.632], [-2.032, 4.052, -8.598], [2.046, 3.959, -8.487], [-5.988, 8.011, -8.286], [-0.022, 7.992, -7.186], [-3.872, 7.935, -7.067], [-0.024, 4.077, -7.134], [3.986, 4.05, -6.963], [-0.017, 2.078, -5.654], [-0.009, 6.044, -5.681], [-3.992, 5.95, -5.664], [-4.002, 9.988, -5.659], [-6.011, 6.011, -4.25], [2.004, 2.004, -4.25], [-2.004, 2.004, -4.25], [-2.004, 6.011, -4.25], [-6.011, 8.014, -2.834], [2.004, 4.007, -2.834], [-2.004, 4.007, -2.834], [-2.004, 8.014, -2.834], [0.0, 8.014, -1.417], [-4.007, 8.014, -1.417], [4.007, 4.007, -1.417], [0.0, 4.007, -1.417], [-4.007, 6.011, 0.0], [-4.007, 10.018, 0.0], [0.0, 2.004, 0.0], [0.0, 6.011, 0.0], [-2.004, 2.004, 1.417], [-2.004, 6.011, 1.417], [-2.004, 10.018, 1.417], [2.004, 2.004, 1.417], [-2.004, 4.007, 2.834], [-2.004, 8.014, 2.834], [-6.011, 8.014, 2.834], [2.004, 4.007, 2.834], [4.007, 4.007, 4.25], [0.0, 4.007, 4.25], [0.0, 8.014, 4.25], [-4.007, 8.014, 4.25], [0.089, 1.991, 5.683], [0.046, 6.0, 5.655], [-4.045, 6.02, 5.654], [-4.095, 10.03, 5.683], [-1.998, 6.01, 6.99], [-1.909, 2.046, 7.026], [-6.099, 5.969, 7.019], [2.003, 1.999, 7.274], [-1.978, 7.992, 8.397], [-2.031, 4.029, 8.405], [1.959, 4.133, 8.627], [-5.984, 7.88, 8.622], [-5.981, 10.013, 9.996], [-3.993, 12.007, 10.209], [-0.621, 4.645, 10.327], [-3.333, 7.337, 10.34], [-5.267, 5.259, 10.409], [-2.69, 2.72, 10.416], [-5.627, 7.615, 11.354], [1.672, 4.374, 11.365], [-0.305, 2.324, 11.445], [-3.65, 9.663, 11.451], [-3.002, 5.05, 11.489], [-0.954, 6.934, 11.489], [-7.987, 7.998, 12.841], [-5.985, 9.998, 12.861], [-3.318, 7.342, 12.932], [-0.64, 4.639, 12.928], [-5.334, 5.317, 12.937], [-2.631, 2.658, 12.94], [-5.67, 7.675, 14.268], [-0.292, 2.299, 14.281], [1.713, 4.306, 14.268], [-3.666, 9.685, 14.284], [-2.985, 4.992, 14.319], [-0.968, 6.982, 14.318], [-5.325, 5.329, 15.697], [-2.632, 2.638, 15.701], [-7.992, 8.0, 15.689], [-3.322, 7.334, 15.702], [-0.634, 4.637, 15.699], [-5.992, 9.999, 15.694], [-0.972, 6.988, 17.097], [1.697, 4.318, 17.095], [-3.657, 9.669, 17.076], [-2.971, 4.977, 17.106], [-0.311, 2.31, 17.107], [-5.661, 7.668, 17.096], [-0.623, 4.637, 18.502], [-6.008, 10.01, 18.486], [-3.323, 7.317, 18.485], [-2.634, 2.636, 18.51], [-7.998, 8.007, 18.504], [-5.312, 5.325, 18.481]]}}, {"contact_face": "(100)", "contact_strains_percent": [2.5, 2.5], "area_angstrom2": 80.3, "formula": "Pd69Se42Zn43", "electron_barrier_eV": 1.53, "hole_barrier_eV": 0.76, "interface_energy_J_per_m2": 0.7, "k_mesh": [4, 4, 1], "largest_force_eV_per_angstrom": 0.044, "relaxation_settled": true, "thickest_mixed_layer_angstrom": 2.4, "contact_atoms": 69, "contact_atoms_over_3.6_angstrom_from_the_semiconductors": 31, "structure_from_the_learned_potential": {"lattice_angstrom": [[4.007, 8.015, 0.0], [-8.015, 4.007, 0.0], [-1.867, 5.59, 36.643]], "species": ["Pd", "Pd", "Pd", "Pd", "Pd", "Pd", "Pd", "Pd", "Pd", "Pd", "Pd", "Pd", "Pd", "Pd", "Pd", "Pd", "Pd", "Pd", "Pd", "Pd", "Se", "Se", "Zn", "Zn", "Zn", "Zn", "Zn", "Pd", "Se", "Se", "Se", "Se", "Se", "Zn", "Zn", "Zn", "Zn", "Zn", "Se", "Se", "Se", "Se", "Se", "Zn", "Zn", "Zn", "Zn", "Zn", "Se", "Se", "Se", "Se", "Se", "Zn", "Zn", "Zn", "Zn", "Zn", "Se", "Se", "Se", "Se", "Se", "Zn", "Zn", "Zn", "Zn", "Zn", "Se", "Se", "Se", "Se", "Se", "Zn", "Zn", "Zn", "Zn", "Zn", "Se", "Se", "Se", "Se", "Se", "Zn", "Zn", "Zn", "Zn", "Zn", "Se", "Se", "Se", "Se", "Se", "Zn", "Zn", "Zn", "Se", "Pd", "Se", "Se", "Se", "Pd", "Zn", "Se", "Pd", "Pd", "Pd", "Pd", "Pd", "Zn", "Pd", "Zn", "Zn", "Zn", "Pd", "Pd", "Pd", "Pd", "Pd", "Pd", "Pd", "Pd", "Pd", "Pd", "Pd", "Pd", "Pd", "Pd", "Pd", "Pd", "Pd", "Pd", "Pd", "Pd", "Pd", "Pd", "Pd", "Pd", "Pd", "Pd", "Pd", "Pd", "Pd", "Pd", "Pd", "Pd", "Pd", "Pd", "Pd", "Pd", "Pd", "Pd", "Pd", "Pd"], "cartesian_positions_angstrom": [[0.246, 4.108, -14.247], [-4.512, 10.494, -14.208], [-0.142, 1.261, -14.21], [0.64, 6.955, -14.202], [-2.983, 1.721, -14.191], [-4.929, 7.694, -14.17], [-5.324, 4.864, -14.156], [-2.164, 7.342, -14.146], [-2.576, 4.517, -14.143], [-1.726, 10.096, -14.11], [1.886, 5.26, -12.38], [-1.343, 2.956, -12.344], [2.262, 8.092, -12.307], [-0.953, 5.7, -12.284], [-6.558, 6.522, -12.308], [-6.93, 3.631, -12.197], [-3.346, 8.955, -12.153], [-3.789, 6.122, -12.162], [-4.163, 3.256, -12.111], [-0.525, 8.558, -12.091], [-0.182, 1.352, -10.934], [0.734, 6.769, -10.903], [-2.502, 4.524, -10.667], [-5.071, 7.78, -10.64], [-2.216, 7.241, -10.613], [-5.356, 4.981, -10.591], [-1.7, 10.081, -10.273], [-2.728, 1.842, -10.078], [-5.97, 3.937, -8.517], [-5.945, 8.328, -8.506], [-2.085, 3.716, -8.473], [1.941, 8.047, -8.466], [-1.984, 8.18, -8.456], [0.074, 3.922, -7.209], [-0.034, 0.049, -7.139], [-4.037, 8.056, -7.091], [0.02, 7.97, -7.039], [-4.044, 3.977, -7.033], [-0.01, 9.988, -5.622], [-4.002, 6.022, -5.682], [-3.998, 10.072, -5.661], [0.015, 2.009, -5.674], [-0.019, 5.93, -5.696], [2.004, 6.011, -4.25], [-2.004, 2.004, -4.25], [-2.004, 6.011, -4.25], [-2.004, 10.018, -4.25], [-6.011, 6.011, -4.25], [2.004, 8.014, -2.834], [-2.004, 4.007, -2.834], [-2.004, 8.014, -2.834], [-6.011, 4.007, -2.834], [-6.011, 8.014, -2.834], [-4.007, 8.014, -1.417], [0.0, 0.0, -1.417], [0.0, 4.007, -1.417], [0.0, 8.014, -1.417], [-4.007, 4.007, -1.417], [-4.007, 10.018, 0.0], [0.0, 2.004, 0.0], [0.0, 6.011, 0.0], [0.0, 10.018, 0.0], [-4.007, 6.011, 0.0], [-2.004, 6.011, 1.417], [-2.004, 10.018, 1.417], [-6.011, 6.011, 1.417], [2.004, 6.011, 1.417], [-2.004, 2.004, 1.417], [-2.004, 8.014, 2.834], [-6.011, 4.007, 2.834], [-6.011, 8.014, 2.834], [2.004, 8.014, 2.834], [-2.004, 4.007, 2.834], [0.0, 4.007, 4.25], [0.0, 8.014, 4.25], [-4.007, 4.007, 4.25], [-4.007, 8.014, 4.25], [0.0, 0.0, 4.25], [-0.033, 5.998, 5.684], [-0.025, 10.014, 5.67], [-4.004, 6.008, 5.663], [-3.997, 10.012, 5.633], [0.025, 2.027, 5.68], [-2.008, 2.072, 7.045], [2.017, 5.993, 7.02], [-5.979, 5.968, 7.143], [-2.048, 9.995, 7.133], [-2.038, 6.054, 7.142], [-5.878, 3.962, 8.49], [2.049, 8.038, 8.38], [-2.119, 4.004, 8.604], [-5.84, 8.074, 8.512], [-2.171, 7.974, 8.589], [0.072, 4.125, 9.564], [-7.916, 4.117, 9.66], [-0.008, 8.139, 9.579], [-0.604, 9.943, 11.142], [-4.752, 8.242, 10.88], [0.021, 2.158, 11.082], [-4.671, 5.849, 11.041], [0.237, 6.163, 11.193], [-2.302, 6.527, 11.132], [-2.588, 3.784, 11.102], [-4.239, 10.59, 11.557], [-6.311, 6.063, 12.892], [-0.332, 8.105, 12.833], [-0.967, 5.12, 13.033], [-3.212, 8.565, 13.027], [-1.354, 2.403, 13.012], [-2.632, 11.314, 13.296], [-3.984, 3.045, 13.144], [2.313, 7.791, 13.216], [-6.004, 8.767, 13.181], [-3.562, 5.734, 13.313], [0.784, 6.457, 14.809], [0.018, 0.872, 14.872], [-4.449, 10.124, 14.901], [-5.213, 4.555, 14.994], [0.4, 3.645, 14.876], [-1.983, 6.937, 14.906], [-4.813, 7.308, 14.933], [-1.581, 9.669, 14.932], [-2.401, 4.082, 15.017], [1.176, 9.268, 14.961], [-2.817, 11.298, 16.817], [-3.198, 8.504, 16.819], [-3.59, 5.719, 16.858], [-4.026, 2.875, 16.85], [2.392, 7.674, 16.794], [1.969, 4.894, 16.801], [-6.425, 6.113, 16.833], [-0.393, 8.071, 16.843], [-0.791, 5.301, 16.813], [-1.199, 2.464, 16.831], [-4.422, 10.093, 18.684], [-4.816, 7.31, 18.703], [-5.221, 4.492, 18.701], [-1.616, 9.698, 18.728], [0.805, 6.484, 18.714], [0.391, 3.689, 18.693], [-0.011, 0.871, 18.696], [-1.998, 6.896, 18.721], [-2.403, 4.082, 18.706], [1.2, 9.288, 18.703], [1.989, 4.885, 20.58], [-6.428, 6.101, 20.569], [-2.838, 11.316, 20.582], [-3.227, 8.497, 20.582], [-0.792, 5.27, 20.583], [-1.192, 2.475, 20.574], [2.403, 7.686, 20.585], [-3.617, 5.689, 20.568], [-4.009, 2.887, 20.579], [-0.385, 8.078, 20.585]]}, "structure_relaxed_in_r2scan": {"lattice_angstrom": [[4.007, 8.015, 0.0], [-8.015, 4.007, 0.0], [-1.862, 5.594, 36.62]], "species": ["Pd", "Pd", "Pd", "Pd", "Pd", "Pd", "Pd", "Pd", "Pd", "Pd", "Pd", "Pd", "Pd", "Pd", "Pd", "Pd", "Pd", "Pd", "Pd", "Pd", "Se", "Se", "Zn", "Zn", "Zn", "Zn", "Zn", "Pd", "Se", "Se", "Se", "Se", "Se", "Zn", "Zn", "Zn", "Zn", "Zn", "Se", "Se", "Se", "Se", "Se", "Zn", "Zn", "Zn", "Zn", "Zn", "Se", "Se", "Se", "Se", "Se", "Zn", "Zn", "Zn", "Zn", "Zn", "Se", "Se", "Se", "Se", "Se", "Zn", "Zn", "Zn", "Zn", "Zn", "Se", "Se", "Se", "Se", "Se", "Zn", "Zn", "Zn", "Zn", "Zn", "Se", "Se", "Se", "Se", "Se", "Zn", "Zn", "Zn", "Zn", "Zn", "Se", "Se", "Se", "Se", "Se", "Zn", "Zn", "Zn", "Se", "Pd", "Se", "Se", "Se", "Pd", "Zn", "Se", "Pd", "Pd", "Pd", "Pd", "Pd", "Zn", "Pd", "Zn", "Zn", "Zn", "Pd", "Pd", "Pd", "Pd", "Pd", "Pd", "Pd", "Pd", "Pd", "Pd", "Pd", "Pd", "Pd", "Pd", "Pd", "Pd", "Pd", "Pd", "Pd", "Pd", "Pd", "Pd", "Pd", "Pd", "Pd", "Pd", "Pd", "Pd", "Pd", "Pd", "Pd", "Pd", "Pd", "Pd", "Pd", "Pd", "Pd", "Pd", "Pd", "Pd"], "cartesian_positions_angstrom": [[0.247, 4.112, -14.247], [-4.507, 10.483, -14.204], [-0.148, 1.252, -14.216], [0.648, 6.969, -14.212], [-2.996, 1.735, -14.192], [-4.932, 7.693, -14.172], [-5.321, 4.851, -14.152], [-2.168, 7.348, -14.14], [-2.579, 4.527, -14.142], [-1.733, 10.093, -14.109], [1.894, 5.264, -12.38], [-1.35, 2.955, -12.356], [2.246, 8.107, -12.306], [-0.953, 5.707, -12.308], [-6.554, 6.517, -12.323], [-6.939, 3.638, -12.189], [-3.349, 8.951, -12.147], [-3.786, 6.128, -12.174], [-4.17, 3.259, -12.118], [-0.522, 8.567, -12.08], [-0.187, 1.371, -10.949], [0.72, 6.746, -10.918], [-2.489, 4.522, -10.674], [-5.085, 7.77, -10.628], [-2.21, 7.244, -10.612], [-5.34, 4.972, -10.591], [-1.712, 10.078, -10.261], [-2.703, 1.876, -10.076], [-5.98, 3.932, -8.518], [-5.94, 8.338, -8.498], [-2.076, 3.735, -8.464], [1.932, 8.051, -8.467], [-1.995, 8.17, -8.446], [0.077, 3.928, -7.194], [-0.062, 0.037, -7.123], [-4.04, 8.054, -7.074], [0.026, 7.981, -7.031], [-4.048, 3.973, -7.033], [-0.01, 9.994, -5.622], [-4.003, 6.017, -5.682], [-4.0, 10.067, -5.657], [0.019, 2.009, -5.676], [-0.018, 5.936, -5.696], [2.004, 6.011, -4.25], [-2.004, 2.004, -4.25], [-2.004, 6.011, -4.25], [-2.004, 10.018, -4.25], [-6.011, 6.011, -4.25], [2.004, 8.014, -2.834], [-2.004, 4.007, -2.834], [-2.004, 8.014, -2.834], [-6.011, 4.007, -2.834], [-6.011, 8.014, -2.834], [-4.007, 8.014, -1.417], [0.0, 0.0, -1.417], [0.0, 4.007, -1.417], [0.0, 8.014, -1.417], [-4.007, 4.007, -1.417], [-4.007, 10.018, 0.0], [0.0, 2.004, 0.0], [0.0, 6.011, 0.0], [0.0, 10.018, 0.0], [-4.007, 6.011, 0.0], [-2.004, 6.011, 1.417], [-2.004, 10.018, 1.417], [-6.011, 6.011, 1.417], [2.004, 6.011, 1.417], [-2.004, 2.004, 1.417], [-2.004, 8.014, 2.834], [-6.011, 4.007, 2.834], [-6.011, 8.014, 2.834], [2.004, 8.014, 2.834], [-2.004, 4.007, 2.834], [0.0, 4.007, 4.25], [0.0, 8.014, 4.25], [-4.007, 4.007, 4.25], [-4.007, 8.014, 4.25], [0.0, 0.0, 4.25], [-0.035, 5.999, 5.684], [-0.032, 10.012, 5.673], [-4.0, 6.006, 5.662], [-3.994, 10.014, 5.634], [0.024, 2.026, 5.68], [-2.013, 2.078, 7.035], [2.013, 5.999, 7.01], [-5.979, 5.961, 7.129], [-2.051, 9.994, 7.136], [-2.034, 6.059, 7.136], [-5.877, 3.966, 8.494], [2.049, 8.045, 8.375], [-2.098, 4.004, 8.599], [-5.812, 8.074, 8.487], [-2.162, 7.966, 8.602], [0.107, 4.107, 9.552], [-7.917, 4.12, 9.66], [0.005, 8.178, 9.581], [-0.656, 9.94, 11.145], [-4.789, 8.243, 10.899], [0.028, 2.159, 11.087], [-4.711, 5.851, 11.036], [0.174, 6.164, 11.157], [-2.344, 6.499, 11.136], [-2.598, 3.794, 11.088], [-4.303, 10.589, 11.552], [-6.312, 6.068, 12.908], [-0.365, 8.112, 12.865], [-0.92, 5.148, 13.07], [-3.216, 8.563, 13.042], [-1.367, 2.426, 13.008], [-2.641, 11.329, 13.293], [-3.976, 3.061, 13.12], [2.296, 7.81, 13.219], [-6.023, 8.765, 13.208], [-3.54, 5.728, 13.334], [0.791, 6.469, 14.838], [0.017, 0.874, 14.878], [-4.442, 10.126, 14.915], [-5.206, 4.551, 15.001], [0.403, 3.639, 14.902], [-1.981, 6.948, 14.931], [-4.808, 7.308, 14.947], [-1.582, 9.688, 14.934], [-2.393, 4.064, 15.033], [1.168, 9.284, 14.967], [-2.812, 11.307, 16.819], [-3.194, 8.514, 16.832], [-3.582, 5.718, 16.853], [-4.02, 2.876, 16.86], [2.39, 7.68, 16.796], [1.978, 4.898, 16.81], [-6.418, 6.116, 16.836], [-0.393, 8.079, 16.858], [-0.791, 5.301, 16.818], [-1.193, 2.456, 16.84], [-4.418, 10.107, 18.678], [-4.806, 7.319, 18.697], [-5.218, 4.506, 18.696], [-1.617, 9.71, 18.728], [0.804, 6.476, 18.702], [0.399, 3.683, 18.687], [-0.006, 0.871, 18.687], [-1.995, 6.898, 18.721], [-2.4, 4.077, 18.701], [1.2, 9.276, 18.706], [1.99, 4.895, 20.555], [-6.423, 6.112, 20.548], [-2.835, 11.333, 20.566], [-3.224, 8.51, 20.561], [-0.79, 5.261, 20.559], [-1.188, 2.468, 20.55], [2.406, 7.684, 20.562], [-3.61, 5.696, 20.541], [-4.005, 2.891, 20.551], [-0.383, 8.068, 20.574]]}}], "notes_on_the_results": {"notes": ["in 3 of its 4 cells the two crystals have mixed, so the interface isn't abrupt: the barrier there is that of the mixed layer found, and not of the contact's own crystal and face, and the interface energy includes the heat of that reaction, as far as this thin cell and short search let it go", "the search could add or remove atoms at the chemical potentials given, as if from a reservoir, and the interface energy includes what that gained; had the two crystals been their only source, with pure elements left over, the same cells would give 0.93 J/m², or less if those elements reacted in turn", "the calculated gap is 0.2 to 0.4 eV narrower than the measured one"]}, "run_times": ["structure search with the learned potential PET-MAD, 7 runs (117 to 185 atoms): 420 to 1,035 s each on 16 vCPUs (AMD EPYC, Intel Xeon).", "r²SCAN relaxation in our DFT code, 4 runs (117 to 154 atoms): 111 to 323 s each on 16 vCPUs (AMD EPYC).", "r²SCAN single point in our DFT code (123 atoms): 1,035 s on 16 vCPUs (AMD EPYC).", "r²SCAN single point in our DFT code, 2 runs (117 to 121 atoms): 226 to 292 s each on 16 vCPUs (AMD EPYC).", "r²SCAN single point in our DFT code (154 atoms): 308 s on 60 vCPUs (AMD EPYC)."]}